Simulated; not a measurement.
{"title": "Os dissolved in CoSi₂", "series": ["Guests in CoSi₂, between the sites", "Guests in CoSi₂, on the Co site", "Guests in CoSi₂, on the Si site", "Os in silicides, between the sites", "Os in silicides, on a metal's site", "Os in silicides, on a non-metal's site"], "method": "Plane-wave PAW DFT in our DFT code, in a neutral periodic cell of the ideal crystal, of fixed size, at 0 K, with no zero-point energy or spin–orbit coupling. The learned potential PET-OMat-S 1.0 proposed starting structures, and gives none of the values. r²SCAN relaxed them with quicker settings: a 2×2×2 k-mesh, a smearing of 0.2 eV, coarser grids, larger cores for a host's late metals, and plane waves that fade out around 390 eV. r²SCAN's energies are single points at those structures, on a 5×5×5 mesh (interpolated from a coarser one) with that cutoff at 570 eV and a search for lower electronic and magnetic states, and are extrapolated from a smearing of 0.1 eV to none. PBEsol, RPBE and optB86b-vdW gave single points on the coarse mesh, with spin only where r²SCAN has moments and with those structures stretched to each one's own lattice, and take r²SCAN's correction for the mesh.", "definitions": "A solution energy is that of putting one guest atom in the crystal, and is positive where that costs energy. The guest comes from hexagonal close-packed Os. A removed host atom goes to a reservoir at either of two limits. Each is where the host meets that pure element (hexagonal close-packed Co; diamond-cubic Si) or, if that comes first, where the other element's vacancies cost nothing. Each method has its own limits, which are named as in r²SCAN. These are outer bounds, which ignore antisites, the host's other compounds and any that the guest would form. A relaxation volume is by how much the defect would swell a free crystal, from the cell's pressure. The strain energy is roughly what that swelling would take off the solution energy, and hasn't been taken off. A route's highest saddle includes the making of any vacancy, and so is its activation energy in equilibrium, along its easiest direction. Routes and sites that aren't listed aren't compared, and may be lower.", "known_errors": "These solution energies haven't been checked against measurements. Interstitials' barriers in compounds haven't been checked against measurements. In compounds, activation energies were on average 51% off the measured ones, and 9 of 10 were too high. That misses our mark for the values. In tests, a final mesh 1.6 times as dense moved 9 solution energies by 0.03 eV on average (0.9% of their size, and 0.06 eV at most). Cells of twice the size moved 15 solution energies by 0.05 eV on average (1.4% of their size, and 0.19 eV at most). VASP in our DFT code's place moved 9 solution energies by 0.01 eV on average (0.3% of their size, and 0.03 eV at most).", "doubts": ["Some of these results are doubtful; see the notes after them."], "host": {"name": "CoSi₂", "structure": "fluorite", "space_group": "Fm-3m (225)", "r²SCAN lattice constants, Å": [5.316, 5.316, 5.316], "r²SCAN bulk modulus, GPa": 197, "supercell": "192 sites, at least 15.04 Å from their images", "formation energy, eV per atom": {"r²SCAN": -0.41, "PBEsol": -0.58, "RPBE": -0.41, "optB86b-vdW": -0.45}, "r²SCAN mean Bader charges, e": {"Co": -1.16, "Si": 0.58}, "r²SCAN chemical potentials, in eV from the pure elements'": {"Co-rich": {"Co": 0.0, "Si": -0.62}, "Si-rich": {"Co": -1.23, "Si": 0.0}}}, "sites": {"on the Co site": {"solution energy, eV": {"against pure Co": {"r²SCAN": 1.18, "PBEsol": 1.57, "RPBE": 1.24, "optB86b-vdW": 1.43}, "Co-rich": {"r²SCAN": 1.18, "PBEsol": 1.57, "RPBE": 1.24, "optB86b-vdW": 1.43}, "Si-rich": {"r²SCAN": -0.05, "PBEsol": -0.17, "RPBE": 0.0, "optB86b-vdW": 0.09}}, "agreement": "r²SCAN, PBEsol, RPBE and optB86b-vdW put its value against pure Co from 1.18 to 1.57 eV, a spread of 33% of r²SCAN's value.", "in r²SCAN": {"guest's nearest atoms' distances, Å": {"Si": [2.42, 2.42, 2.42, 2.42, 2.42, 2.42, 2.42, 2.42]}, "guest's Bader charge, e": -2.29, "guest's Bader volume, Å³": 22.6, "guest's moment, μB": 0.0, "relaxation volume, Å³": 8.4, "those distances in the perfect crystal, Å": {"Si": [2.3, 2.3, 2.3, 2.3, 2.3, 2.3, 2.3, 2.3]}, "guest's distance from the site, Å": 0.0, "largest move of a host atom, Å": 0.12, "strain energy of the fixed cell, eV": 0.02, "atoms around the guest (x y z from it, Å)": "Si -1.40 -1.40 1.40; Si -1.40 1.40 1.40; Si -1.40 1.40 -1.40; Si 1.40 -1.40 1.40; Si 1.40 1.40 -1.40; Si 1.40 -1.40 -1.40; Si -1.40 -1.40 -1.40; Si 1.40 1.40 1.40"}}, "on the Si site": {"solution energy, eV": {"against pure Si": {"r²SCAN": 0.93, "PBEsol": 1.24, "RPBE": 0.93, "optB86b-vdW": 1.03}, "Co-rich": {"r²SCAN": 0.32, "PBEsol": 0.37, "RPBE": 0.31, "optB86b-vdW": 0.36}, "Si-rich": {"r²SCAN": 0.93, "PBEsol": 1.24, "RPBE": 0.93, "optB86b-vdW": 1.03}}, "agreement": "r²SCAN, PBEsol, RPBE and optB86b-vdW put its value against pure Si from 0.93 to 1.24 eV, a spread of 33% of r²SCAN's value.", "in r²SCAN": {"guest's nearest atoms' distances, Å": {"Co": [2.3, 2.3, 2.3, 2.3], "Si": [2.68, 2.68, 2.68, 2.69, 2.69, 2.69]}, "guest's Bader charge, e": -0.25, "guest's Bader volume, Å³": 17.2, "guest's moment, μB": 0.0, "relaxation volume, Å³": 3.8, "those distances in the perfect crystal, Å": {"Co": [2.3, 2.3, 2.3, 2.3], "Si": [2.66, 2.66, 2.66, 2.66, 2.66, 2.66]}, "guest's distance from the site, Å": 0.0, "largest move of a host atom, Å": 0.03, "strain energy of the fixed cell, eV": 0.0, "atoms around the guest (x y z from it, Å)": "Co -1.33 1.33 1.33; Co 1.33 -1.33 1.33; Co -1.33 -1.33 -1.33; Co 1.33 1.33 -1.33; Si 2.68 0.00 0.00; Si 0.00 2.68 0.00; Si 0.00 0.00 2.68; Si 0.00 0.00 -2.69; Si 0.00 -2.69 0.00; Si -2.69 0.00 0.00"}}, "added, as an interstitial": {"solution energy, eV": {"r²SCAN": 0.4, "PBEsol": 0.3, "RPBE": 0.41, "optB86b-vdW": 0.52}, "agreement": "r²SCAN, PBEsol, RPBE and optB86b-vdW put it from 0.30 to 0.52 eV, a spread of 55% of r²SCAN's value.", "in r²SCAN": {"form": "The guest lies off the sites, 2.3 Å from the nearest.", "guest's nearest atoms' distances, Å": {"Si": [2.45, 2.45, 2.45, 2.45, 2.45, 2.45, 2.45, 2.45], "Co": [2.64, 2.64, 2.64, 2.64, 2.64, 2.64]}, "guest's Bader charge, e": -1.36, "guest's Bader volume, Å³": 16.0, "guest's moment, μB": 0.0, "relaxation volume, Å³": 9.9, "atoms around the guest (x y z from it, Å)": "Si -1.42 -1.42 -1.42; Si 1.42 1.42 1.42; Si -1.42 1.42 -1.42; Si 1.42 -1.42 -1.42; Si -1.42 1.42 1.42; Si 1.42 1.42 -1.42; Si -1.42 -1.42 1.42; Si 1.42 -1.42 1.42; Co 0.00 -2.64 0.00; Co 0.00 0.00 -2.64; Co -2.64 0.00 0.00; Co 0.00 0.00 2.64; Co 2.64 0.00 0.00; Co 0.00 2.64 0.00", "strain energy of the fixed cell, eV": 0.03}}}, "compared": {"Co-rich": {"lowest of these sites": {"r²SCAN": "Si site", "PBEsol": "interstitial", "RPBE": "Si site", "optB86b-vdW": "Si site"}, "each route's highest saddle over the guest on its lowest site, eV": {"as an interstitial": {"r²SCAN": 2.75, "PBEsol": 2.75, "RPBE": 2.6, "optB86b-vdW": 2.75}, "by Co vacancies": {"r²SCAN": 5.02, "PBEsol": 5.62, "RPBE": 4.85, "optB86b-vdW": 5.13}}, "lowest of these routes": {"r²SCAN": "as an interstitial", "PBEsol": "as an interstitial", "RPBE": "as an interstitial", "optB86b-vdW": "as an interstitial"}}, "Si-rich": {"lowest of these sites": {"r²SCAN": "Co site", "PBEsol": "Co site", "RPBE": "Co site", "optB86b-vdW": "Co site"}, "each route's highest saddle over the guest on its lowest site, eV": {"as an interstitial": {"r²SCAN": 3.12, "PBEsol": 3.22, "RPBE": 2.91, "optB86b-vdW": 3.03}, "by Co vacancies": {"r²SCAN": 2.92, "PBEsol": 2.62, "RPBE": 2.69, "optB86b-vdW": 2.72}}, "lowest of these routes": {"r²SCAN": "by Co vacancies", "PBEsol": "by Co vacancies", "RPBE": "by Co vacancies", "optB86b-vdW": "by Co vacancies"}}}, "notes_on_the_results": {"doubts": ["The route by Co vacancies has doubts, which its own record lists."]}, "run_times": ["r²SCAN relaxation of the perfect supercell, in our DFT code (192 atoms): 121 s on 16 vCPUs (AMD EPYC).", "r²SCAN single points at the full cutoff, on the fine mesh with a search for lower electronic states, and on the coarse mesh, in our DFT code (192 atoms): 1,578 s on 32 vCPUs (AMD EPYC).", "single points in PBEsol, RPBE, optB86b-vdW, in our DFT code (192 atoms): 746 s on 8 vCPUs (AMD EPYC).", "relaxations of a reference crystal or molecule in each functional, in our DFT code, 8 runs (2 to 8 atoms): 11 to 39 s each on 8 vCPUs (AMD EPYC).", "a search for single sites' forms with the learned potential PET-OMat-S 1.0, which only proposes structures, 2 runs (192 atoms): 114 to 137 s each on 4 vCPUs (AMD EPYC).", "r²SCAN relaxations of one site, in our DFT code, 2 runs (192 atoms): 308 to 429 s each on 8 vCPUs (AMD EPYC 9755, Intel Xeon 6975P-C).", "r²SCAN single points at the full cutoff, on the fine mesh with a search for lower electronic states, and on the coarse mesh, in our DFT code, 5 runs (192 to 193 atoms): 52 to 110 s each on one H100.", "single points in PBEsol, RPBE, optB86b-vdW, in our DFT code, 3 runs (192 to 193 atoms): 12 to 63 s each on one H100.", "a search for forms and paths with the learned potential PET-OMat-S 1.0, which only proposes structures, 2 runs (193 atoms): 1,295 to 2,100 s each on 8 vCPUs (AMD EPYC, Intel Xeon).", "a stretch of the search for the lowest path, which is many r²SCAN relaxations and elastic bands, in our DFT code (193 atoms): 348 s on one H100."]}